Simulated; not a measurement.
{"formula": "C16H20FeN14S2", "space_group": "P-1", "property": "orbital make-up of the electronic states", "method": {"name": "r²SCAN+rVV10, with Löwdin's projections of the states", "program": "our DFT code", "known_error": "In our tests on 61 crystals, our DFT code and VASP agreed within 0.05 eV on a centre and 1 point on a share nine times in ten, but another choice of orbitals often changes a share by 10 to 60% of itself, and typically moves a centre by 0.1 eV, or by 0.3 for an early metal's d and 0.7 for a metal's p."}, "notes": ["Our DFT code projects the states on free atoms' orbitals, made orthogonal by Löwdin's method, and our own script averages over energy, so counts and shares are approximate.", "A shell's centre is the mean energy of the middle 80% of its filled states, over all its element's atoms, and its marks are the means around their 10% and 90% points. Its count includes its share of the bonds, so a formally empty shell has one too.", "Energies are from the valence-band top, and states are counted down to −12 eV. A shell may have gaps between its marks, so its centre is a mean and needn't be a level. Weight in a distant band can pull a mark far out, and the centre too.", "The shares of the highest filled and the lowest empty state are means over any states that are degenerate with them. Those within 0.3 eV can differ, since a flatter band nearby can outweigh that state.", "The rest of the states lies in shells that aren't named, such as most elements' outer s, or in no orbital, as between the atoms. Most metals' empty p shells aren't projected on, so their neighbours' counts and shares take in part of that weight.", "The remaining notes are on the crystal's structure and ground state.", "The gap in r²SCAN+rVV10 is typically 20 to 30% too narrow, by our tests."], "caution": "Some of these results are doubtful; see the notes after them.", "values": {"filled_shells": {"Fe 3d": {"electrons_per_atom": 6.6, "centre_eV": -0.92, "lower_mark_eV": -5.7, "upper_mark_eV": 0.0}, "C 2p": {"electrons_per_atom": 2.5, "centre_eV": -6.61, "lower_mark_eV": -10.3, "upper_mark_eV": -3.2}, "N 2p": {"electrons_per_atom": 3.1, "centre_eV": -5.61, "lower_mark_eV": -9.6, "upper_mark_eV": -2.9}, "H 1s": {"electrons_per_atom": 0.6, "centre_eV": -7.31, "lower_mark_eV": -10.8, "upper_mark_eV": -4.8}, "S 3p": {"electrons_per_atom": 4.4, "centre_eV": -2.71, "lower_mark_eV": -6.5, "upper_mark_eV": -0.9}}, "shares_within_0.3_eV_of_the_valence_band_top_percent": {"Fe 3d": 76, "S 3p": 11, "C 2p": 8, "N 2p": 4, "the rest": 1}, "shares_within_0.3_eV_of_the_conduction_band_bottom_percent": {"N 2p": 45, "C 2p": 41, "H 1s": 3, "Fe 3d": 2, "the rest": 9}, "shares_of_the_highest_filled_state_percent": {"Fe 3d": 72, "S 3p": 16, "C 2p": 7, "N 2p": 4, "the rest": 1}, "shares_of_the_lowest_empty_state_percent": {"N 2p": 43, "C 2p": 41, "H 1s": 4, "Fe 3d": 1, "the rest": 10}}, "structure": {"cell": {"a": 7.714, "b": 8.412, "c": 9.504, "alpha": 76.1, "beta": 70.48, "gamma": 63.5}, "sites": [["Fe", "1a", 0, 0, 0], ["C", "2i", 0.1286, 0.31, 0.8893], ["C", "2i", 0.1574, 0.0232, 0.248], ["C", "2i", 0.1744, 0.1722, 0.7118], ["C", "2i", 0.2258, 0.5021, 0.4166], ["C", "2i", 0.3252, 0.6871, 0.8453], ["C", "2i", 0.3519, 0.3393, 0.5037], ["C", "2i", 0.354, 0.5569, 0.2701], ["C", "2i", 0.4479, 0.7889, 0.9538], ["N", "2i", 0.0831, 0.0327, 0.1547], ["N", "2i", 0.0997, 0.1746, 0.86], ["N", "2i", 0.2144, 0.391, 0.7681], ["N", "2i", 0.2426, 0.3013, 0.6563], ["N", "2i", 0.2717, 0.8144, 0.9305], ["N", "2i", 0.3962, 0.3464, 0.1103], ["N", "2i", 0.4774, 0.4095, 0.1786], ["H", "2i", 0.0915, 0.3448, 1.0008], ["H", "2i", 0.1173, 0.4712, 0.391], ["H", "2i", 0.1443, 0.6164, 0.4826], ["H", "2i", 0.1775, 0.0834, 0.6449], ["H", "2i", 0.2289, 0.6605, 0.8025], ["H", "2i", 0.2584, 0.6653, 0.2055], ["H", "2i", 0.4078, 0.2204, 0.4473], ["H", "2i", 0.4568, 0.6017, 0.288], ["H", "2i", 0.4817, 0.3539, 0.5122], ["H", "2i", 0.4587, 0.8694, 0.0206], ["S", "2i", 0.2678, 1.0018, 0.3738]], "relaxed_in": "r²SCAN+rVV10", "starting_structure": "a measured one from the Crystallography Open Database"}, "ground_state": {"method": "r²SCAN+rVV10", "program": "our DFT code", "energy_above_hull_meV_per_atom": 214, "magnetic_order": "none"}, "notes_on_the_results": {"notes": ["What a shell has below the lowest energy that is counted, as in the 2s bands of N, O and F, is left out, so its count can be short. That limit may run through a band here, so the marks and centres of C 2p and H 1s may depend on it.", "The remaining notes are on the crystal's structure and ground state.", "Its volume ends 9% smaller than in the measured structure from which it began. The calculation leaves out thermal and zero-point expansion.", "An atom of Fe has a shortest bond of 1.91 Å, against 2.11 in the starting structure. So it may have ended in a lower spin state than the real crystal's, and then the structure, moments and gap aren't the real one's."]}, "run_times": {"this_property": ["Our DFT code, r²SCAN+rVV10 single point with density of states (53 atoms, 48 k-points, 504-point k-mesh for the density of states): 2.1 min on 16 vCPUs (AMD EPYC)."]}}